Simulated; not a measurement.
{"material": "amorphous Si₆₃Al₃₇ oxide", "family": "silicate glasses and oxynitrides", "design": {"base": "Si", "second": "Al", "second_percent": 37, "third": null, "third_percent": 0, "fourth": null, "fourth_percent": 0, "nitrogen": 0}, "nominal_atomic_percent": {"Al": 13.14, "O": 64.48, "Si": 22.38}, "method": "One cell of this glass, which learned potentials quenched from the melt and DFT then relaxed. One cell's values scatter about the glass's. Springs kept the hot anions from pairing. So fast a quench leaves more disorder than a real glass has, and the composition may really crystallise or unmix. VASP then calculated the cells in r²SCAN+rVV10 at one k-point, without spin. A cell counts as relaxed if no force is over 0.15 eV/Å. A learned potential proposes how the ions follow a strain or a field, and directions in which it slides are pinned. That can leave one cell's modulus a fifth too high. The moduli are Voigt's averages, an upper bound. Neighbours are counted within 1.32 times the cation's usual distance to its three nearest anions, and their means are over the cations. The mean bond length averages each kind of bond's median. The formation energy is from the elements' crystals and molecules, whose runs had their own cutoff and k-meshes, with no correction. The electrons' responses are plain r²SCAN's. The spectrum is of independent electrons on a finer mesh, with the empty bands raised by HSE06's shift. Tauc's line is fitted where α is 30,000 to 200,000 per cm, and no gap is given where it ends well below the cells' lowest transitions. The index is at 633 nm, from ε∞ in a finite field, with that spectrum's dispersion.", "check_against_measurements": {"summary": "Against measurements on dense films and bulk glasses of oxides and oxynitrides, this method's mean error, and its root-mean-square error in a change, were: density 1% low and 5% (45 cases); Young's modulus 18% low and 21% (29 cases); index 1% high and 3% (34 cases); dielectric constant κ 3% low and 37% (76 cases); Tauc gap 13% low and 23% (31 cases, and 1 with no value). Over amorphous materials of all sorts, they were 1% high and 2% for 50 bond lengths, and 1% high and 13% for 53 coordination numbers. No formation energy or thermal conductivity was compared.", "properties": {"density": {"bar": "met", "least_change_taken_as_resolved": "12%"}, "Young's modulus": {"bar": "missed, with an error in a change of 21% (23% among films), against a bar of 11% and 64% for predicting no change", "least_change_taken_as_resolved": "26%"}, "refractive index": {"bar": "missed, with an error in a change of 4.1% among films, against a bar of 3.5% and 19% for predicting no change", "least_change_taken_as_resolved": "7%"}, "dielectric constant κ": {"bar": "missed, with an error in a change of 37% (45% among films), against a bar of 15% and 90% for predicting no change", "least_change_taken_as_resolved": "57%"}, "Tauc gap": {"bar": "missed, with an error in a change of 23%, against a bar of 9% and 39% for predicting no change", "least_change_taken_as_resolved": "26%"}, "mean bond length": {"bar": "missed, with an error in a change of 2.7% among films, against a bar of 2% and 22% for predicting no change", "least_change_taken_as_resolved": "4%"}, "mean coordination number": {"bar": "missed, with an error in a change of 13% (15% among films), against a bar of 10% and 69% for predicting no change", "least_change_taken_as_resolved": "17%"}}}, "atoms_in_the_cell": {"Al": 14, "O": 65, "Si": 22}, "density_g_per_cm3": 2.513, "youngs_modulus_gpa": 81.681, "mean_coordination": 4.056, "mean_bond_length_angstrom": 1.688, "formation_energy_ev_per_atom": -2.992, "static_dielectric_constant": 5.079, "refractive_index": 1.541, "tauc_gap_ev": 6.019, "bulk_modulus_gpa": 51.949, "shear_modulus_gpa": 32.991, "electronic_dielectric_constant": 2.344, "hse06_gap_between_levels_at_gamma_ev": 5.399, "failures": [], "structure_from_the_learned_potential": {"cubic_cell_side_angstrom": 11.072, "positions_angstrom": {"Al": [[0.373, 2.785, 9.605], [2.544, 5.905, 4.971], [2.611, 1.005, 10.656], [3.603, 6.541, 10.594], [6.35, 9.865, 2.333], [4.959, 2.072, 9.9], [7.411, 6.957, 2.942], [6.879, 2.01, 2.86], [8.56, 9.122, 8.833], [10.581, 0.114, 10.001], [4.346, 6.118, 2.354], [8.685, 9.686, 4.19], [1.786, 9.257, 6.318], [3.833, 9.172, 1.218]], "O": [[7.342, 0.341, 2.023], [4.788, 9.131, 3.014], [3.707, 2.645, 4.677], [1.621, 5.898, 6.392], [9.965, 8.37, 9.433], [2.441, 5.34, 10.675], [3.806, 2.167, 0.283], [7.053, 4.593, 10.731], [5.161, 9.632, 9.203], [3.971, 3.049, 7.117], [10.533, 1.333, 6.551], [5.946, 3.9, 5.326], [3.107, 8.015, 9.575], [2.139, 1.16, 6.846], [8.011, 1.389, 7.09], [7.596, 1.752, 4.397], [0.192, 6.401, 3.916], [2.983, 8.773, 5.15], [4.202, 4.474, 1.827], [5.063, 6.136, 9.889], [9.445, 10.673, 8.459], [0.77, 8.173, 7.134], [7.598, 10.454, 5.367], [2.48, 9.263, 2.357], [2.967, 9.574, 7.888], [9.405, 2.015, 1.781], [3.144, 6.902, 3.484], [4.14, 5.583, 5.445], [9.566, 10.705, 3.084], [5.819, 6.108, 3.448], [10.076, 6.328, 6.199], [2.966, 10.26, 10.812], [6.046, 0.804, 10.214], [9.283, 4.737, 1.148], [0.93, 1.321, 10.528], [7.472, 8.761, 3.097], [7.553, 9.634, 10.159], [2.547, 2.488, 2.426], [5.025, 7.594, 7.484], [5.661, 1.341, 6.02], [8.894, 6.174, 10.112], [7.608, 8.158, 7.735], [1.771, 4.396, 4.113], [8.652, 6.25, 3.879], [0.248, 6.737, 11.03], [0.897, 10.472, 5.53], [6.64, 6.515, 5.808], [5.368, 3.546, 9.23], [5.478, 9.82, 0.736], [6.778, 5.595, 8.177], [1.595, 3.145, 8.436], [4.041, 7.347, 1.043], [10.044, 1.82, 9.057], [10.302, 3.907, 3.322], [7.428, 6.655, 1.254], [1.107, 5.122, 1.796], [9.755, 8.486, 4.768], [11.069, 6.095, 8.553], [0.816, 10.079, 9.412], [5.205, 2.029, 2.438], [9.67, 10.952, 0.382], [1.098, 1.899, 4.573], [0.141, 4.073, 10.65], [7.547, 3.575, 2.553], [3.467, 1.385, 9.08]], "Si": [[10.3, 6.871, 9.765], [9.857, 6.906, 4.704], [0.356, 6.618, 7.069], [9.111, 3.554, 2.235], [4.273, 8.613, 8.398], [6.613, 6.985, 7.363], [9.449, 1.058, 7.713], [4.878, 2.75, 5.804], [0.957, 5.285, 0.191], [8.157, 5.565, 0.328], [5.663, 5.488, 5.032], [0.86, 0.936, 5.856], [2.28, 2.786, 3.987], [6.067, 4.953, 9.496], [0.421, 4.97, 3.213], [2.762, 2.267, 7.834], [6.149, 10.293, 10.326], [3.281, 8.604, 3.599], [9.102, 0.412, 1.782], [4.015, 2.873, 1.797], [2.244, 9.501, 9.48], [7.242, 0.924, 5.7]]}}, "structure_relaxed_by_dft": {"cubic_cell_side_angstrom": 11.039, "positions_angstrom": {"Al": [[0.362, 2.796, 9.584], [2.545, 5.878, 4.966], [2.592, 0.999, 10.628], [3.599, 6.519, 10.548], [6.324, 9.836, 2.332], [4.944, 2.052, 9.857], [7.385, 6.943, 2.943], [6.862, 2.002, 2.85], [8.544, 9.097, 8.814], [10.548, 0.136, 9.966], [4.329, 6.101, 2.343], [8.666, 9.661, 4.191], [1.787, 9.237, 6.307], [3.803, 9.15, 1.202]], "O": [[7.318, 0.336, 2.014], [4.784, 9.113, 3.023], [3.687, 2.624, 4.647], [1.615, 5.831, 6.383], [9.972, 8.363, 9.388], [2.438, 5.314, 10.618], [3.804, 2.147, 0.275], [7.042, 4.57, 10.693], [5.15, 9.589, 9.177], [3.953, 3.03, 7.088], [10.467, 1.325, 6.515], [5.936, 3.87, 5.296], [3.09, 7.987, 9.53], [2.103, 1.15, 6.822], [7.95, 1.419, 7.084], [7.582, 1.738, 4.382], [0.213, 6.392, 3.92], [2.993, 8.762, 5.154], [4.184, 4.459, 1.817], [5.069, 6.132, 9.854], [9.391, 10.657, 8.44], [0.81, 8.123, 7.133], [7.593, 10.418, 5.381], [2.47, 9.243, 2.359], [2.972, 9.559, 7.849], [9.365, 2.021, 1.782], [3.135, 6.881, 3.483], [4.139, 5.56, 5.441], [9.546, 10.68, 3.087], [5.801, 6.091, 3.434], [10.045, 6.303, 6.195], [2.949, 10.222, 10.781], [6.046, 0.794, 10.164], [9.247, 4.755, 1.17], [0.916, 1.336, 10.509], [7.452, 8.742, 3.102], [7.535, 9.564, 10.153], [2.527, 2.468, 2.399], [5.024, 7.563, 7.442], [5.62, 1.305, 5.976], [8.864, 6.193, 10.1], [7.61, 8.13, 7.707], [1.778, 4.379, 4.098], [8.643, 6.231, 3.855], [0.262, 6.739, 11.009], [0.862, 10.419, 5.508], [6.646, 6.491, 5.773], [5.345, 3.531, 9.193], [5.453, 9.796, 0.739], [6.775, 5.561, 8.134], [1.586, 3.143, 8.419], [4.02, 7.328, 1.032], [10.007, 1.836, 9.026], [10.282, 3.9, 3.323], [7.371, 6.653, 1.253], [1.124, 5.12, 1.794], [9.736, 8.464, 4.77], [11.036, 6.054, 8.546], [0.82, 10.092, 9.342], [5.188, 2.009, 2.436], [9.638, 10.927, 0.375], [1.076, 1.88, 4.543], [0.115, 4.075, 10.638], [7.51, 3.581, 2.56], [3.447, 1.362, 9.05]], "Si": [[10.28, 6.863, 9.744], [9.838, 6.886, 4.698], [0.367, 6.574, 7.063], [9.078, 3.56, 2.245], [4.268, 8.581, 8.355], [6.613, 6.959, 7.33], [9.394, 1.076, 7.693], [4.856, 2.727, 5.774], [0.961, 5.278, 0.192], [8.118, 5.566, 0.336], [5.658, 5.463, 5.011], [0.828, 0.92, 5.828], [2.26, 2.767, 3.961], [6.057, 4.933, 9.455], [0.434, 4.963, 3.208], [2.742, 2.253, 7.808], [6.137, 10.249, 10.299], [3.279, 8.587, 3.601], [9.078, 0.413, 1.779], [4.004, 2.857, 1.783], [2.236, 9.48, 9.43], [7.213, 0.92, 5.689]]}}, "run_times": ["melt and quench on the learned potential PET-MAD-S 1.6 (with VASP's single points, to correct its pressure), 5 runs (96 to 104 atoms): 5,794 to 7,646 s each on 4 vCPUs (AMD EPYC).", "r²SCAN+rVV10 relaxation in VASP, 6 runs (96 to 104 atoms): 206 to 444 s each on 16 vCPUs (AMD EPYC, Intel Xeon).", "r²SCAN response to a field in VASP, 4 runs (96 to 104 atoms): 847 to 1,836 s each on 16 vCPUs (AMD EPYC, Intel Xeon).", "r²SCAN+rVV10 force constants in VASP, 4 runs (96 to 104 atoms): 423 to 668 s each on 16 vCPUs (AMD EPYC, Intel Xeon).", "r²SCAN+rVV10 elastic constants in VASP, 6 runs (96 to 104 atoms): 647 to 1,533 s each on 16 vCPUs (AMD EPYC, Intel Xeon).", "HSE06 levels in VASP, 4 runs (96 to 104 atoms): 106 to 157 s each on 16 vCPUs (AMD EPYC, Intel Xeon).", "r²SCAN optical spectrum in VASP, 4 runs (96 to 104 atoms): 312 to 807 s each on 16 vCPUs (AMD EPYC, Intel Xeon).", "r²SCAN response to a field in VASP (again, by damped steps, as the Born charges had missed their sum rule), 2 runs (96 to 101 atoms): 926 to 1,454 s each on 16 vCPUs (AMD EPYC, Intel Xeon).", "melt and quench on the learned potential PET-MAD-S 1.6 (101 atoms): 3,654 s on 4 vCPUs (Intel Xeon)."]}